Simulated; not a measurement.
{"formula": "ScFeAl", "space_group": "Imma", "property": "orbital make-up of the electronic states", "method": {"name": "r²SCAN, with Löwdin's projections of the states", "program": "our DFT code", "known_error": "In our tests on 61 crystals, our DFT code and VASP agreed within 0.05 eV on a centre and 1 point on a share nine times in ten, but another choice of orbitals often changes a share by 10 to 60% of itself, and typically moves a centre by 0.1 eV, or by 0.3 for an early metal's d and 0.7 for a metal's p."}, "notes": ["Our DFT code projects the states on free atoms' orbitals, made orthogonal by Löwdin's method, and our own script averages over energy, so counts and shares are approximate.", "A shell's centre is the mean energy of the middle 80% of its filled states, over all its element's atoms, and its marks are the means around their 10% and 90% points. Its count includes its share of the bonds, so a formally empty shell has one too.", "Energies are from the Fermi level, and states are counted down to −12 eV, or −17 for Sc 3d and Al 3p. A shell may have gaps between its marks, so its centre is a mean and needn't be a level. Weight in a distant band can pull a mark far out, and the centre too.", "Densities of states are of both spins, and are converged to about 5%, except beside narrow peaks and in dips. Those at the Fermi level are averaged over about 0.1 eV, so beside a steep edge they take in its tail.", "The rest of the states lies in shells that aren't named, such as most elements' outer s, or in no orbital, as between the atoms. Most metals' empty p shells aren't projected on, so their neighbours' counts and shares take in part of that weight.", "The d shell of Sc is wide enough to take in part of the neighbours' states, so its weight in the filled states and at the Fermi level can be too high.", "The remaining notes are on the crystal's structure and ground state.", "r²SCAN puts the magnetic metals Cr, Fe and Co too low in energy beside many of their compounds, so one that has been made can seem unstable, most of all where that element is among its competing phases.", "r²SCAN can give a metal moments that are too large, or that the real one lacks, and can choose the wrong order."], "values": {"filled_shells": {"Sc 3d": {"electrons_per_atom": 1.9, "centre_eV": -1.61, "lower_mark_eV": -4.4, "upper_mark_eV": -0.3}, "Fe 3d": {"electrons_per_atom": 6.8, "centre_eV": -2.32, "lower_mark_eV": -3.7, "upper_mark_eV": -0.6}, "Al 3p": {"electrons_per_atom": 2.7, "centre_eV": -2.9, "lower_mark_eV": -6.0, "upper_mark_eV": -0.8}}, "states_at_the_fermi_level_per_eV_per_atom": 0.69, "mean_states_per_eV_per_atom_in_ranges_from_the_fermi_level": {"−1.5 to 0 eV": 0.93, "−0.3 to 0 eV": 0.66, "0 to 0.3 eV": 0.74, "0 to 1.5 eV": 0.81}, "shares_at_the_fermi_level_percent": {"Sc 3d": 40, "Fe 3d": 37, "Al 3p": 13, "the rest": 11}, "states_at_the_fermi_level_per_eV_per_atom_of_its_element": {"Sc 3d": 0.82, "Fe 3d": 0.76, "Al 3p": 0.26}}, "structure": {"cell": {"a": 5.131, "b": 5.237, "c": 7.237}, "sites": [["Sc", "4e", 0, 0.25, 0.6168], ["Fe", "4c", 0.25, 0.25, 0.25], ["Al", "4a", 0, 0, 0]], "relaxed_in": "r²SCAN", "starting_structure": "a calculated one from the Alexandria database"}, "ground_state": {"method": "r²SCAN", "program": "our DFT code", "energy_above_hull_meV_per_atom": 4, "magnetic_order": "ferromagnetic"}, "notes_on_the_results": {"notes": ["Within 1.5 eV of the Fermi level the density of states, per eV and atom and averaged over about 0.1 eV, is highest (1.17) at −1.25 eV. Within 1.5 eV of the Fermi level it is lowest (0.60) at −0.10 eV."]}, "run_times": {"this_property": ["Our DFT code, r²SCAN single point with density of states (6 atoms, 10×10×10 k-mesh, 18×18×18 k-mesh for the density of states, spin-polarised): 62 s on 16 vCPUs (Intel Xeon)."]}}